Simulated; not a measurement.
{"formula": "CaAu2O4", "space_group": "I4_1/a", "property": "point defect", "of": {"defect": "interstitial H"}, "method": {"name": "HSE06 supercell at one k-point, with the atoms held where r²SCAN left them after a search in PBEsol, and corrected for its size", "program": "VASP 6.6.1, with our DFT code for the band gap and the permittivities, and pydefect 0.10.1 for the correction", "known_error": "This sort of defect wasn't checked systematically, but donors' levels deeper than 0.1 eV were 0.3 eV from measured ones on average, and anion vacancies' 0.5 eV."}, "notes": ["Charges from +1 to −1 were calculated, in a supercell of 70 atoms whose images lie 10.1 Å apart. There, at one mean-value k-point, away from Γ, VASP relaxed twelve defect structures with PBEsol, and then, with r²SCAN, the best at each charge that the defect held. A relaxation stops, often at its first step in the second functional, once it is predicted to gain under 4 meV more in the first or 8 meV in the second, and that gain is counted. One that runs out of steps may have up to 50 meV left. The size correction (after Kumagai and Oba) uses a static permittivity of 9.5 to 11.8 by axis.", "Only its likeliest places were calculated, so a lower one may have been missed. Only the nearest neighbours are listed, so longer bonds may be left out.", "The remaining notes are on the crystal's structure and ground state.", "The measured crystal that matches it was made under high pressure, and may be only metastable at normal pressure.", "In our tests on compounds of Rh, Ir, Pd, Pt or Au with oxygen or a halogen, the gap in r²SCAN was typically 30 to 50% narrower than HSE06's, which may itself be too wide.", "With spin–orbit coupling a gap in r²SCAN is usually too narrow, so it needn't be nearer the real one than the gap without."], "caution": "Some of these results are doubtful; see the notes after them.", "structure": {"origin_choice": 2, "cell": {"a": 6.012, "c": 10.07}, "sites": [["Ca", "4a", 0, 0.25, 0.125], ["Au", "8d", 0, 0, 0.5], ["O", "16f", 0.1564, 0.0445, 0.3256]], "relaxed_in": "r²SCAN", "starting_structure": "a measured one from the Crystallography Open Database"}, "values": {"host_band_gap_eV": 3.35, "stable_charges": [1, 0], "further_charges_may_be_stable": true, "transition_levels": [{"charges": "+1/0", "above_valence_band_eV": 2.32, "below_conduction_band_eV": 1.03}]}, "ground_state": {"method": "r²SCAN", "program": "our DFT code", "energy_above_hull_meV_per_atom": 0, "magnetic_order": "none"}, "notes_on_the_results": {"notes": ["VASP then ran HSE06 on three of the defect's structures and on the perfect cell, with the atoms held. Those are the states that were stable in r²SCAN or might become so, and the hybrid hasn't tested any other charge. The valence-band top is the perfect cell's highest level, moved by r²SCAN's step from its k-point to the true top, and the gap of 3.4 eV is HSE06's by our DFT code. These values leave out spin–orbit coupling, which narrows the ground state's gap by 0.15 eV.", "A charge of −1 isn't counted, since its last carriers may belong to the host, and stay near the defect only in so small a cell. But it may be a real state of the defect.", "As the Fermi level rises through the gap, the defect's charge seems to go from +1 to 0, then −1. (+1/0) lies 2.32 eV above the valence-band top and 1.03 eV below the conduction-band bottom. (0/−1) isn't settled, and came out 2.94 eV above the valence-band top and 0.41 eV below the conduction-band bottom.", "Counting from the valence-band top, the study from r²SCAN's energies, in the same gap, has (+1/0) at 2.31 eV.", "At a charge of +1, it has 1 O at 0.98 Å. At a charge of 0, with one unpaired electron and 79% of the atoms' spin on one Au and one O, it has 1 O at 1.01 Å. At a charge of −1, it has 1 O at 1.00 Å.", "HSE06 often makes so wide a gap too narrow, by a few tenths of an eV or, in the widest, by over 2 eV, so levels may lie further from one edge or both than is given, and one just inside the true gap may be missed."]}, "run_times": {"this_property": ["Our DFT code, r²SCAN single point (14 atoms, 4×4×4 k-mesh): 8 s on 4 vCPUs (AMD EPYC).", "Our DFT code, HSE06 single point with band energies (14 atoms, 4×4×4 k-mesh, bands at 1 k-point): 33 s on 16 vCPUs (AMD EPYC).", "Our DFT code, r²SCAN single point with band energies (14 atoms, 5×5×5 k-mesh, bands at 4 k-points): 9 s on 4 vCPUs (AMD EPYC).", "Our DFT code, r²SCAN DFPT Γ-point phonons, permittivity and Born charges with their ground state (14 atoms, 75 k-points, further k-points of its own for the field's response): 26 s on 16 vCPUs (AMD EPYC).", "pydefect, finite-size charge corrections, 14 runs: 2 s each on 4 vCPUs, summing to 28 s.", "Its runs, timed or not, include those on the perfect crystal, and the semilocal search for the defect's structures."]}}